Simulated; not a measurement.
{"formula": "InGaZrBr6", "space_group": "P-31c", "property": "effective masses", "method": {"name": "r²SCAN+rVV10 without spin–orbit coupling or phonons, as the bare bands' conductivity masses, averaged over each edge's carriers at 300 K", "program": "The DFT code and BoltzTraP2 26.3.1", "known_error": "In our tests against HSE06 with spin–orbit coupling, r²SCAN's mean masses were 8% off for the electrons of 12 semiconductors and 13% off for the holes of nine, which were mostly too light."}, "notes": ["A carrier's mass is the harmonic mean over directions.", "The distance to the next band is the least at one k-point, among the states within 0.1 eV of the edge.", "Spin–orbit coupling on its heavy atoms can change the masses markedly.", "Coordinates of k are in the reciprocal axes of the conventional cell.", "The remaining notes are on the crystal's structure and ground state.", "The gap of a halide in r²SCAN+rVV10 is typically 25 to 35% too narrow, by our tests."], "structure": {"cell": {"a": 7.459, "c": 12.742}, "sites": [["In", "2b", 0, 0, 0], ["Ga", "2c", "1/3", "2/3", 0.25], ["Zr", "2d", "2/3", "1/3", 0.25], ["Br", "12i", 0.0379, 0.385, 0.6305]], "relaxed_in": "r²SCAN+rVV10", "starting_structure": "a calculated one from the Alexandria database"}, "values": {"electron_mass_mₑ": 3.0, "electron_masses_by_direction_mₑ": {"in the ab plane": 5.0, "along c": 1.6}, "electron_density_of_states_mass_mₑ": 5.6, "effective_density_of_conduction_states_at_300_K_per_cm3": 3.3e+20, "conduction_bottom_at": "near k = (0.67, −0.33, 0.25)", "distance_to_the_next_conduction_band_eV": 0.0, "hole_mass_mₑ": 1.0, "hole_masses_by_direction_mₑ": {"in the ab plane": 0.78, "along c": 3.5}, "hole_density_of_states_mass_mₑ": 1.3, "effective_density_of_valence_states_at_300_K_per_cm3": 3.6e+19, "valence_top_at": "Γ", "distance_to_the_next_valence_band_eV": 0.0}, "ground_state": {"method": "r²SCAN+rVV10", "program": "dft", "energy_above_hull_meV_per_atom": 59, "magnetic_order": "none"}, "run_times": {"this_property": ["r²SCAN+rVV10 single point with band energies, 5 runs (18 atoms, 18 k-points): from 11 s (bands at 24 k-points) to 36 s (bands at 320 k-points) on 16 vCPUs, summing to 1.9 min.", "r²SCAN+rVV10 single point with band energies (18 atoms, 18 k-points, bands at 1 k-point): 6 s on 4 vCPUs (AMD EPYC).", "BoltzTraP2, band interpolation and Boltzmann transport (18 atoms, 8 bands, 212 irreducible k-points): 5 s on 4 vCPUs (AMD EPYC).", "Together these used 31 vCPU-minutes."]}}